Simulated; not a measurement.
{"formula": "HfMo2O8", "space_group": "C2/c", "property": "infrared spectrum", "method": {"name": "r²SCAN, from the harmonic vibrations at Γ and the Born charges", "program": "dft", "known_error": "In our tests of r²SCAN on 200 measured infrared and Raman lines of 41 crystals, half of the frequencies were within 1.6% and nine in ten within 7%, soft ones worst, but no intensity was compared with a measurement."}, "notes": ["By symmetry, the optical modes are 16Ag + 17Bg, seen in Raman spectra alone; and 15Au + 15Bu, seen in infrared spectra alone.", "The lines are at their harmonic, transverse frequencies. Stability away from Γ wasn't calculated. Only some are described one by one, mostly the strongest. Intensities are areas, averaged over directions and for a mole of the formula as it's written. A relative one has the largest as 100, and is null where symmetry forbids the line. Brackets give the direction of the field that is absorbed. Only the main shares of the kinetic energy are given. A line with no motion named may still stretch bonds.", "The values leave out spin–orbit coupling.", "The remaining notes are on the crystal's structure and ground state.", "In a wide-gap oxide of Ti, V, Nb, Ta, Mo or W, the gap in r²SCAN is typically 0 to 15% below the measured edge of absorption, by our tests."], "values": {"infrared_active_lines": 30, "strongest_line_cm-1": 561, "its_intensity_km_per_mol": 2914, "total_intensity_km_per_mol": 11402, "highest_polar_longitudinal_frequency_cm-1": 1023, "lines": [{"frequency_cm-1": 69, "symmetry": "Au (∥ b)", "relative_intensity": 0, "raman_active": false, "kinetic_energy": "Mo 51%, O 35%"}, {"frequency_cm-1": 263, "symmetry": "Bu (⊥ b)", "relative_intensity": 30, "raman_active": false, "kinetic_energy": "O 64%, Hf 23%"}, {"frequency_cm-1": 367, "symmetry": "Au (∥ b)", "relative_intensity": 13, "raman_active": false, "kinetic_energy": "O 87%"}, {"frequency_cm-1": 417, "symmetry": "Bu (⊥ b)", "relative_intensity": 12, "raman_active": false, "kinetic_energy": "O 93%"}, {"frequency_cm-1": 561, "symmetry": "Bu (⊥ b)", "relative_intensity": 100, "raman_active": false, "kinetic_energy": "O 79%, Mo 20%", "motion": "stretches Mo–O"}, {"frequency_cm-1": 589, "symmetry": "Au (∥ b)", "relative_intensity": 33, "raman_active": false, "kinetic_energy": "O 80%, Mo 20%", "motion": "stretches Mo–O"}, {"frequency_cm-1": 714, "symmetry": "Bu (⊥ b)", "relative_intensity": 45, "raman_active": false, "kinetic_energy": "O 87%", "motion": "stretches Mo–O"}, {"frequency_cm-1": 828, "symmetry": "Bu (⊥ b)", "relative_intensity": 46, "raman_active": false, "kinetic_energy": "O 90%", "motion": "stretches Mo–O"}, {"frequency_cm-1": 980, "symmetry": "Au (∥ b)", "relative_intensity": 25, "raman_active": false, "kinetic_energy": "O 89%", "motion": "stretches Mo–O"}, {"frequency_cm-1": 1026, "symmetry": "Bg", "relative_intensity": null, "raman_active": true, "kinetic_energy": "O 86%", "motion": "stretches Mo–O"}], "all_absorbing_lines_cm-1": [69, 80, 106, 133, 156, 180, 180, 190, 242, 263, 308, 321, 329, 329, 358, 360, 367, 389, 417, 418, 490, 554, 561, 589, 714, 767, 828, 857, 980, 1010], "their_relative_intensities": [0, 1, 0, 3, 3, 4, 5, 7, 1, 30, 3, 3, 2, 4, 6, 7, 13, 3, 12, 1, 12, 7, 100, 33, 45, 12, 46, 1, 25, 3]}, "structure": {"cell": {"a": 11.455, "b": 7.881, "c": 7.444, "beta": 122.29}, "sites": [["Hf", "4e", 0, 0.0192, 0.25], ["Mo", "8f", 0.2179, 0.2781, 0.7577], ["O", "8f", 0.093, 0.1127, 0.5799], ["O", "8f", 0.1334, 0.4629, 0.6639], ["O", "8f", 0.1451, 0.2034, 0.2872], ["O", "8f", 0.1533, 0.1644, 0.9381]], "relaxed_in": "r²SCAN", "starting_structure": "a calculated one from the Materials Project"}, "ground_state": {"method": "r²SCAN", "program": "dft", "energy_above_hull_meV_per_atom": 0, "magnetic_order": "none"}, "notes_on_the_results": {"notes": ["The Born charges, as means over directions and each element's atoms, are 6.28 for Hf, 4.97 for Mo and −2.03 for O."]}, "run_times": {"this_property": ["r²SCAN DFPT Γ-point phonons, permittivity and Born charges with their ground state (22 atoms, 36 k-points, 4×4×4 k-mesh for the field's response in a reduced basis): 21 min on 16 vCPUs (Intel Xeon)."]}}